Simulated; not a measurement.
{"material": "Fm-3m DyH₂(110) on Pm-3m Ti₃InN(110)", "family": "joints between two conductors", "design": {"substrate": "Ti3InN", "film": "DyH2", "fit": 1}, "method": "One abrupt interface between two stoichiometric slabs in vacuum, at 0 K, with the film strained to the substrate. Indices are on the axes of each space group's standard setting. Each crystal was relaxed beforehand in r²SCAN+rVV10 in VASP. The learned potential PET-MAD ranked its faces and endings, and with D3 chose the arrangement, and but for magnetic metals and some other magnets set the film's thinning and inner displacements and each slab's far face, which DFT holds as they are. r²SCAN+rVV10 in our DFT code (PAW, 480 eV, dipole correction) relaxed up to 6 Å on each side of the interface, and the same atoms of each slab alone, for up to three pairs of endings. The values are those of the pair with the highest work of separation less the cost of its two cuts, which is the potential's less what the bare slabs gain in DFT.", "check_against_measurements": {"summary": "The works were compared with published values for 30 pairs. The 6 pairs of solid elements, whose values rest on estimated surface energies, were 0.27 J/m² off (root mean square), but the 24 of a metal on a carbide, nitride or boride, mostly measured as liquid drops and then raised by 28% (the median by which the solid metals' calculated surface energies exceed their liquids' measured surface tensions), were 1.3 J/m² too high on average, and their differences hardly beat predicting none (1.15 against 1.26 J/m²). The work functions of 41 faces, nearly all of elements, were 0.31 eV off, and 0.11 eV too low on average. Works between other compounds, and the distance, are unchecked. About a fifth of the library was added after this comparison: most of its magnets, ordered alloys and semimetals, every crystal of over 24 atoms, and those with Pr, Nd or a noble gas.", "properties": {"work of separation": {"bar": "missed, with an error in a change of 1.18 J/m², against a bar of 0.45 and 1.44 for predicting no change", "least_change_taken_as_resolved": "1.45 J/m²"}, "contact potential": {"bar": "missed, with an error in a change of 0.41 eV, against a bar of 0.30 and 0.82 for predicting no change", "least_change_taken_as_resolved": "0.45 eV"}}}, "known_limit": "Where our DFT code holds a lanthanide's 4f shell in the core, it uses pslibrary's PAW files with an added f projector. That projector was set by agreement with VASP, so a repeat in VASP isn't wholly independent.", "warnings": ["The 4f electrons of Dy are held in the core, as for a trivalent atom, by pslibrary's PAW files with an added f projector that was set by agreement with VASP.", "Nothing tests how far the two crystals would react in time, or whether this interface could be grown. Other faces, endings or oxygen contents can give very different values."], "caution": "Some of these results are doubtful; see the notes after them.", "substrate": {"formula": "Ti3InN", "space_group": "Pm-3m", "lattice_lengths_A": [4.179, 4.179, 4.179], "face": "(110)", "cells_in_the_ending": 1, "outer_planes_before_relaxing": "Ti, TiInN at 1.5 Å, Ti₂ at 3.0 Å (the cut goes through a plane of Ti₂, and leaves it partly filled, with Ti)", "on_the_relaxed_bare_face": "each element's outermost atom lies at a depth of 0.0 Å for Ti, 1.1 Å for In and 1.1 Å for N", "bare_work_function_eV": 3.16}, "film": {"formula": "DyH2", "space_group": "Fm-3m", "lattice_lengths_A": [5.168, 5.168, 5.168], "face": "(110)", "cells_in_the_ending": 1, "outer_planes_before_relaxing": "DyH₂, DyH₂ at 1.8 Å", "on_the_relaxed_bare_face": "each element's outermost atom lies at a depth of 0.0 Å for H and 0.3 Å for Dy", "note": "The lattice lengths are the unstrained crystal's, and the bare levels the strained film's.", "bare_work_function_eV": 1.78}, "fit": "4 cells of DyH₂(110) on 3 of Ti₃InN(110), with [1-10] along [1-11], in 74.1 Å² and 144 atoms; the film is strained by −1.0% and −1.0% in the plane and +0.5% along its normal", "values": {"work_of_separation_J_per_m2": 2.56, "shortest_distance_across_A": 1.85, "contact_potential_eV": -1.38}, "standard_errors": {}, "definitions": {"work_of_separation_J_per_m2": "The energy to part the interface into two relaxed slabs, with the film still strained.", "shortest_distance_across_A": "The shortest distance between an atom of the substrate and one of the film.", "contact_potential_eV": "The film's work function less the substrate's, on the bare faces that join."}, "search": ["the learned potential PET-MAD, with D3's dispersion, relaxed 30 placings of 3 pairs of endings, and has a work of separation of 2.81 J/m² for this one", "Ti₃InN ends, before relaxing and in one cell of its face, in Ti, TiInN at 1.5 Å, Ti₂ at 3.0 Å (the cut goes through a plane of Ti₂, and leaves it partly filled, with Ti)", "DyH₂ ends, before relaxing and in one cell of its face, in DyH₂, DyH₂ at 1.8 Å", "the potential has no spin, and was given Y in place of Dy"], "other_endings": ["in the same DFT with Ti₃InN ending in Ti₂, TiInN at 1.5 Å, Ti₂ at 3.0 Å, which ranks 0.16 J/m² behind: contact potential −1.71 eV and work of separation 2.41 J/m², with a bare work function of 3.49 eV for Ti₃InN and H–Ti nearest across (its joined cell's furthest atom, of Ti, moved 1.16 Å)", "in the same DFT with Ti₃InN ending in TiInN, Ti₂ at 1.5 Å, TiInN at 3.0 Å, which ranks 0.87 J/m² behind: contact potential −2.09 eV and work of separation 1.70 J/m², with a bare work function of 3.87 eV for Ti₃InN and H–Ti nearest across (its joined cell's furthest atom, of H, moved 0.52 Å)"], "bonding": "shortest distance across 1.85 Å (H–Ti, the film's atom first); contacts within 1.17 times their covalent radii and 0.7 Å of both atoms' shortest: H–Ti 9.4 per nm² at 1.85–2.08 Å, Dy–N 2.7 per nm² at 2.52–2.57 Å, Dy–In 4.0 per nm² at 3.18–3.25 Å, Dy–Ti 1.3 per nm² at 3.30 Å", "structure": {"cell_A": [[4.179, 5.909, 0.0], [-8.357, 5.909, 0.0], [0.0, 0.0, 38.4]], "symbols": "Ti Ti In N Ti Ti Ti In N Ti Ti Ti In N Ti Ti Ti In N Ti Ti Ti In N Ti Ti Ti In N Ti Ti Ti In N Ti Ti Ti In N Ti Ti Ti In N Ti Ti Ti In N Ti Ti Ti In N Ti Ti Ti In N Ti Dy H H Dy H H Dy H H Dy H H Dy H H Dy H H Dy H H Dy H H Dy H H Dy H H Dy H H Dy H H Dy H H Dy H H Dy H H Dy H H Dy H H Dy H H Dy H H Dy H H Dy H H Dy H H Dy H H Dy H H Dy H H Dy H H Dy H H Dy H H", "substrate_atoms": 60, "positions_from_the_learned_potential_A": [[-2.09, 7.31, 7.26], [-4.18, 5.78, 8.43], [-4.18, 8.78, 8.39], [-2.09, 5.82, 8.39], [-2.09, 10.24, 9.75], [-2.09, 7.33, 9.94], [-4.18, 8.84, 11.34], [-4.18, 5.87, 11.35], [-2.09, 8.88, 11.34], [-2.09, 7.39, 12.8], [-2.09, 10.34, 12.8], [-4.2, 5.91, 14.25], [-4.17, 8.84, 14.24], [-2.09, 5.87, 14.27], [-2.09, 10.33, 15.75], [-2.02, 7.34, 15.73], [-4.07, 8.76, 17.06], [-4.27, 5.96, 17.08], [-2.04, 8.88, 17.27], [-1.75, 7.24, 18.53], [-6.27, 7.31, 7.26], [-4.18, 11.69, 8.43], [-0.0, 2.87, 8.39], [-6.27, 5.82, 8.39], [2.09, 4.33, 9.75], [-6.27, 7.33, 9.94], [-0.0, 2.93, 11.34], [-4.18, 11.78, 11.35], [2.09, 2.97, 11.34], [-6.27, 7.39, 12.8], [2.09, 4.43, 12.8], [-4.19, 11.78, 14.26], [-0.02, 2.94, 14.31], [-6.29, 5.9, 14.27], [2.11, 4.4, 15.68], [-6.36, 7.34, 15.79], [-0.02, 2.84, 17.55], [-4.15, 11.78, 17.23], [-6.26, 8.77, 17.2], [2.46, 4.2, 18.52], [2.09, 7.31, 7.26], [-0.0, 5.78, 8.43], [-0.0, 8.78, 8.39], [2.09, 5.82, 8.39], [-2.09, 4.33, 9.75], [2.09, 7.33, 9.94], [-0.0, 8.84, 11.34], [-0.0, 5.87, 11.35], [-2.09, 2.97, 11.34], [-2.09, 1.48, 12.8], [-2.09, 4.43, 12.8], [0.0, 5.9, 14.27], [-4.15, 2.95, 14.27], [2.08, 5.95, 14.29], [-2.09, 4.4, 15.81], [-2.02, 1.44, 15.88], [0.0, 8.82, 17.17], [0.12, 5.74, 17.2], [-2.11, 2.9, 17.38], [-2.67, 4.51, 18.61], [-4.4, 7.4, 30.82], [-2.35, 8.16, 31.13], [-0.19, 6.64, 31.14], [-1.27, 7.4, 29.19], [-1.27, 5.18, 29.14], [-3.36, 6.66, 29.14], [-4.4, 7.39, 27.28], [-2.29, 8.12, 27.3], [-0.25, 6.67, 27.3], [-1.27, 7.39, 25.45], [-1.26, 5.17, 25.45], [-3.36, 6.66, 25.45], [-4.42, 7.4, 23.63], [-2.33, 8.15, 23.62], [-0.22, 6.67, 23.63], [-1.28, 7.44, 21.8], [-1.29, 5.22, 21.94], [-3.39, 6.67, 21.84], [-4.44, 7.33, 20.01], [-2.39, 8.18, 20.04], [-0.38, 6.76, 19.92], [-0.22, 4.44, 30.82], [1.83, 5.21, 31.13], [-4.37, 9.59, 31.14], [2.91, 4.44, 29.19], [-5.45, 8.13, 29.14], [0.82, 3.7, 29.14], [-0.23, 4.44, 27.28], [1.89, 5.16, 27.3], [-4.43, 9.63, 27.3], [2.91, 4.44, 25.45], [-5.44, 8.13, 25.45], [0.81, 3.7, 25.45], [-0.21, 4.43, 23.66], [1.88, 5.18, 23.61], [-4.41, 9.62, 23.6], [2.92, 4.46, 21.76], [-5.46, 8.13, 21.8], [0.83, 3.66, 21.87], [-0.2, 4.56, 20.17], [1.85, 5.27, 20.01], [-4.6, 9.57, 19.83], [-2.31, 10.35, 30.82], [-4.44, 5.21, 31.13], [-2.28, 3.68, 31.14], [-3.36, 4.44, 29.19], [0.82, 8.13, 29.14], [-1.27, 9.61, 29.14], [-2.31, 10.35, 27.28], [-4.38, 5.16, 27.3], [-2.34, 3.72, 27.3], [-3.36, 4.44, 25.45], [0.83, 8.13, 25.45], [-1.28, 9.61, 25.45], [-2.33, 10.37, 23.56], [-4.42, 5.18, 23.62], [-2.31, 3.69, 23.63], [-3.36, 4.42, 21.81], [0.84, 8.11, 21.71], [-1.3, 9.67, 21.66], [-2.16, 10.27, 19.39], [-4.15, 5.06, 19.86], [-2.17, 3.63, 20.18], [1.87, 7.4, 30.82], [-0.26, 2.25, 31.13], [-6.46, 6.64, 31.14], [0.82, 1.49, 29.19], [-3.36, 11.09, 29.14], [2.91, 6.66, 29.14], [1.86, 7.39, 27.28], [-0.2, 2.21, 27.3], [-6.52, 6.67, 27.3], [0.82, 1.48, 25.45], [-3.35, 11.08, 25.45], [2.9, 6.66, 25.45], [1.88, 7.39, 23.56], [-0.2, 2.19, 23.56], [-6.53, 6.68, 23.54], [0.82, 1.45, 21.63], [-3.35, 11.06, 21.68], [2.89, 6.72, 21.61], [1.85, 7.44, 19.52], [-0.17, 2.4, 19.5], [-6.39, 6.44, 20.01]], "relaxed_positions_A": [[-2.09, 7.31, 7.26], [-4.18, 5.78, 8.43], [-4.18, 8.78, 8.39], [-2.09, 5.82, 8.39], [-2.09, 10.24, 9.75], [-2.09, 7.33, 9.94], [-4.18, 8.84, 11.34], [-4.18, 5.87, 11.35], [-2.09, 8.88, 11.34], [-2.09, 7.39, 12.8], [-2.09, 10.34, 12.8], [-4.19, 5.89, 14.27], [-4.17, 8.82, 14.26], [-2.08, 5.87, 14.28], [-2.1, 10.3, 15.75], [-2.0, 7.33, 15.74], [-4.09, 8.75, 17.08], [-4.3, 5.96, 17.11], [-2.05, 8.84, 17.28], [-1.76, 7.26, 18.56], [-6.27, 7.31, 7.26], [-4.18, 11.69, 8.43], [-0.0, 2.87, 8.39], [-6.27, 5.82, 8.39], [2.09, 4.33, 9.75], [-6.27, 7.33, 9.94], [-0.0, 2.93, 11.34], [-4.18, 11.78, 11.35], [2.09, 2.97, 11.34], [-6.27, 7.39, 12.8], [2.09, 4.43, 12.8], [-4.19, 11.77, 14.24], [-0.02, 2.92, 14.32], [-6.29, 5.9, 14.29], [2.1, 4.34, 15.67], [-6.41, 7.3, 15.84], [0.01, 2.84, 17.58], [-4.12, 11.73, 17.3], [-6.24, 8.75, 17.24], [2.42, 4.2, 18.56], [2.09, 7.31, 7.26], [-0.0, 5.78, 8.43], [-0.0, 8.78, 8.39], [2.09, 5.82, 8.39], [-2.09, 4.33, 9.75], [2.09, 7.33, 9.94], [-0.0, 8.84, 11.34], [-0.0, 5.87, 11.35], [-2.09, 2.97, 11.34], [-2.09, 1.48, 12.8], [-2.09, 4.43, 12.8], [0.03, 5.9, 14.29], [-4.15, 2.94, 14.28], [2.09, 5.93, 14.32], [-2.06, 4.37, 15.79], [-1.96, 1.4, 15.93], [0.01, 8.82, 17.16], [0.13, 5.73, 17.26], [-2.09, 2.9, 17.41], [-2.63, 4.54, 18.57], [-4.41, 7.42, 30.78], [-2.36, 8.19, 31.1], [-0.2, 6.67, 31.1], [-1.28, 7.42, 29.16], [-1.28, 5.21, 29.11], [-3.37, 6.68, 29.11], [-4.41, 7.42, 27.25], [-2.3, 8.14, 27.27], [-0.26, 6.7, 27.27], [-1.28, 7.42, 25.42], [-1.27, 5.2, 25.42], [-3.37, 6.69, 25.42], [-4.43, 7.42, 23.61], [-2.34, 8.17, 23.6], [-0.23, 6.69, 23.6], [-1.3, 7.45, 21.79], [-1.31, 5.24, 21.93], [-3.41, 6.7, 21.81], [-4.47, 7.35, 20.04], [-2.39, 8.19, 20.04], [-0.37, 6.79, 19.92], [-0.23, 4.47, 30.78], [1.82, 5.24, 31.1], [-4.38, 9.62, 31.1], [2.9, 4.47, 29.16], [-5.46, 8.16, 29.11], [0.81, 3.73, 29.11], [-0.23, 4.47, 27.25], [1.88, 5.19, 27.27], [-4.44, 9.65, 27.27], [2.9, 4.46, 25.42], [-5.45, 8.15, 25.42], [0.81, 3.73, 25.42], [-0.23, 4.45, 23.63], [1.88, 5.2, 23.59], [-4.42, 9.65, 23.58], [2.92, 4.46, 21.76], [-5.46, 8.16, 21.81], [0.85, 3.68, 21.87], [-0.19, 4.57, 20.21], [1.85, 5.3, 20.0], [-4.6, 9.6, 19.85], [-2.32, 10.38, 30.78], [-4.45, 5.24, 31.1], [-2.29, 3.71, 31.1], [-3.37, 4.47, 29.16], [0.81, 8.16, 29.11], [-1.28, 9.64, 29.11], [-2.32, 10.38, 27.25], [-4.39, 5.19, 27.27], [-2.35, 3.75, 27.27], [-3.37, 4.46, 25.42], [0.82, 8.15, 25.42], [-1.28, 9.64, 25.42], [-2.33, 10.39, 23.51], [-4.42, 5.21, 23.58], [-2.32, 3.71, 23.6], [-3.37, 4.47, 21.78], [0.83, 8.14, 21.64], [-1.31, 9.68, 21.61], [-2.18, 10.27, 19.41], [-4.19, 5.09, 19.84], [-2.19, 3.66, 20.14], [1.86, 7.42, 30.78], [-0.27, 2.28, 31.1], [-6.47, 6.67, 31.1], [0.81, 1.51, 29.16], [-3.37, 11.11, 29.11], [2.9, 6.68, 29.11], [1.86, 7.42, 27.25], [-0.21, 2.24, 27.27], [-6.53, 6.7, 27.27], [0.81, 1.51, 25.42], [-3.36, 11.11, 25.42], [2.89, 6.69, 25.42], [1.87, 7.42, 23.5], [-0.21, 2.21, 23.53], [-6.55, 6.7, 23.51], [0.82, 1.49, 21.58], [-3.34, 11.08, 21.61], [2.89, 6.73, 21.58], [1.83, 7.48, 19.54], [-0.21, 2.37, 19.55], [-6.43, 6.5, 19.91]], "largest_force_eV_per_A": 0.06}, "notes_on_the_results": {"warnings": ["The joined cell has rearranged, moving an atom of Ti in Ti₃InN by 3.1 Å, and another search could end elsewhere."]}, "run_times": ["structure search with the learned potential PET-MAD and D3 (144 atoms): 378 s on 16 vCPUs (AMD EPYC).", "r²SCAN+rVV10 relaxation of a slab in our DFT code, 7 runs (60 to 144 atoms): 41 to 275 s each on 16 vCPUs (AMD EPYC, Intel Xeon).", "r²SCAN+rVV10 single point of a slab in our DFT code, 7 runs (60 to 144 atoms): 140 to 801 s each on 16 vCPUs (AMD EPYC, Intel Xeon)."]}